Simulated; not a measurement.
{"material": "YAg on SiGe(110)", "family": "metallic compounds on silicon and germanium", "design": {"semiconductor": "SiGe", "face": "(110)", "contact": "YAg"}, "name": "YAg on SiGe(110)", "semiconductor": "SiGe", "semiconductor_face": "(110)", "contact": "YAg", "contact_structure": "relaxed from COD 1509564", "contact_space_group": "Pm-3m", "spin": "none, so any magnetic order is left out", "terminating_element": null, "segregated_element": null, "method": "Periodic cells of alternating semiconductor and contact, each with two interfaces and its own orientation of the contact, which takes the strain. The learned potential PET-MAD chose each cell's endings and arrangement. Our DFT code then relaxed all but the semiconductor's middle in r²SCAN (PAW, 480 eV). That build's own runs of the bulk crystals set its energies and levels against tables of the crystals' lattices, energies of formation and HSE06 band edges. Those tables and the comparison with measurements were made beforehand, with older builds of our DFT code. The potential searched cell 1 twice, on slabs with 6 and with 12 Å of the contact, and the first structure was kept unless the second was over 0.02 J/m² lower by that potential. A barrier joins r²SCAN's Fermi level to the bulk's HSE06 band edges through the electrostatic potential in that middle, with spin–orbit coupling in the valence edge. It and the interface energy are means of the cell's two interfaces. The interface energy is against the bulk semiconductor and the strained contact, whose strain energy is the learned potential's, at the chemical potentials given, which are in the middle of any range that is left free, and against the pure element for any added atoms. That with no reservoir has each cell at the potentials that favour it least, of those that the two crystals allow. A relaxation has settled once its forces are under 0.12 eV/Å and the next step promises under 0.03 eV, or once they are under 0.35 eV/Å and two steps have gained under 0.03 eV.", "check_against_measurements": {"summary": "This method failed its comparison with measurements on such contacts. Against published barriers of 12 compound contacts on Si and Ge, half of them sputtered nitrides and most with one reading, it was 0.30 eV off (root mean square). The difference between two contacts was 0.36 eV off, which is worse than the 0.26 eV of predicting none, and had the right sign in only 7 of 18 pairs that differ by 0.2 eV or more. Three of the nitrides, including the worst miss, had an amorphous layer at the interface, which the calculation lacks, but it fails without them too. SiGe and interface energies are unchecked. So these values are this method's, and aren't known to be a real contact's.", "properties": {}}, "notes": ["every interface is clean and at 0 K; the search lets the outer 3 to 4 Å of each crystal mix, which for a reactive metal can take up most or all of the contact, as that may be only 11 Å thick", "the search is short and can miss the lowest arrangement, and the barriers have no image lowering or band bending", "the k-mesh is shifted to leave out the zone's centre, so states at a band's very edge aren't sampled; a negative barrier means that the Fermi level lies in the band, and its size is rough", "VASP supplied the band edges' small steps from the k-mesh to the true extrema, and the spin–orbit shift", "SiGe is an ordered crystal, which stands for the alloy with equal parts"], "caution": "Some of these results are doubtful; see the notes after them.", "electron_barrier_eV": 0.45, "hole_barrier_eV": 0.58, "hse06_band_gap_eV": 1.03, "interface_energy_J_per_m2": -0.83, "interface_energy_with_no_reservoir_J_per_m2": -0.67, "values_are": "means over the cells", "cells_without_a_result": 0, "barrier_standard_error_eV": 0.1, "barrier_standard_error_is": "from the 0.14 eV by which such a contact's cells usually scatter", "chemical_potentials_against_the_elements_eV": {"Si": 0.01, "Ge": 0.01, "Y": -0.34, "Ag": -0.34}, "cells": [{"contact_face": "(110)", "contact_strains_percent": [-6.3, -6.3], "area_angstrom2": 65.2, "formula": "Ag24Ge38Si38Y27", "electron_barrier_eV": 0.4, "hole_barrier_eV": 0.63, "interface_energy_J_per_m2": -1.14, "rough_electron_barriers_at_the_semiconductors_upper_and_lower_faces_from_the_field_in_its_middle_eV": [0.24, 0.57], "k_mesh": [4, 4, 1], "largest_force_eV_per_angstrom": 0.058, "relaxation_settled": true, "thickest_mixed_layer_angstrom": 3.8, "contact_atoms": 51, "contact_atoms_over_3.6_angstrom_from_the_semiconductors": 22, "structure_from_the_learned_potential": {"lattice_angstrom": [[3.921, 5.545, 0.0], [-7.841, 5.545, 0.0], [4.91, 1.976, 42.393]], "species": ["Ag", "Ag", "Ag", "Ag", "Y", "Y", "Y", "Y", "Ag", "Ag", "Ag", "Si", "Si", "Ge", "Ag", "Ge", "Y", "Y", "Y", "Y", "Y", "Ge", "Si", "Ge", "Si", "Ge", "Si", "Ge", "Ge", "Si", "Si", "Si", "Ge", "Ge", "Si", "Si", "Si", "Ge", "Ge", "Ge", "Si", "Si", "Si", "Ge", "Ge", "Ge", "Si", "Si", "Si", "Ge", "Ge", "Ge", "Si", "Si", "Si", "Ge", "Ge", "Ge", "Si", "Si", "Si", "Ge", "Ge", "Ge", "Si", "Si", "Si", "Ge", "Ge", "Ge", "Si", "Si", "Si", "Ge", "Ge", "Ge", "Ge", "Ge", "Ge", "Si", "Si", "Si", "Si", "Si", "Si", "Ge", "Ge", "Ge", "Y", "Ge", "Y", "Si", "Y", "Y", "Y", "Ge", "Ag", "Si", "Y", "Ag", "Si", "Ag", "Ag", "Y", "Y", "Y", "Y", "Ag", "Ag", "Ag", "Ag", "Y", "Ag", "Y", "Ag", "Y", "Ag", "Y", "Ag", "Y", "Ag", "Y", "Ag", "Y", "Ag", "Y", "Ag"], "cartesian_positions_angstrom": [[-2.777, 10.366, -17.541], [-2.643, 2.349, -17.401], [-4.562, 8.046, -17.238], [-1.014, 4.732, -17.172], [0.39, 1.973, -16.498], [-1.533, 7.638, -16.374], [-3.961, 5.188, -15.987], [1.737, 5.185, -15.923], [-3.157, 10.014, -14.941], [-2.227, 2.882, -14.702], [-5.088, 7.902, -14.485], [-0.984, 5.09, -14.48], [-0.57, 1.105, -13.947], [-2.718, 6.766, -13.756], [-0.953, 8.892, -13.744], [2.746, 4.608, -12.943], [0.55, 6.685, -12.52], [-6.08, 5.688, -12.388], [0.418, 3.195, -12.342], [-2.399, 4.616, -11.816], [-3.707, 8.246, -11.374], [-0.937, 8.975, -11.099], [-3.942, 11.045, -9.971], [-1.879, 1.539, -10.015], [0.11, 5.318, -9.978], [-6.051, 7.138, -9.855], [-4.19, 5.52, -9.806], [-1.747, 6.865, -9.753], [-3.893, 9.718, -7.914], [-1.965, 2.766, -7.939], [-1.949, 8.275, -7.809], [-5.874, 8.342, -7.821], [0.01, 4.164, -7.859], [-3.935, 4.171, -7.803], [-3.926, 5.554, -5.856], [-7.843, 5.535, -5.913], [0.014, 5.55, -5.894], [-1.954, 6.912, -5.85], [-5.884, 6.927, -5.877], [1.967, 6.955, -5.924], [-1.96, 8.317, -3.921], [-5.881, 8.317, -3.921], [-1.96, 2.772, -3.921], [-3.921, 4.158, -3.921], [-3.921, 9.703, -3.921], [-0.0, 4.158, -3.921], [-3.921, 5.545, -1.96], [-0.0, 0.0, -1.96], [-0.0, 5.545, -1.96], [-1.96, 6.931, -1.96], [-5.881, 6.931, -1.96], [1.96, 6.931, -1.96], [-1.96, 8.317, -0.0], [-5.881, 8.317, -0.0], [-1.96, 2.772, -0.0], [-3.921, 4.158, 0.0], [-3.921, 9.703, 0.0], [-0.0, 4.158, 0.0], [-3.921, 5.545, 1.96], [-7.841, 5.545, 1.96], [-0.0, 5.545, 1.96], [-1.96, 6.931, 1.96], [-5.881, 6.931, 1.96], [1.96, 6.931, 1.96], [-1.96, 8.317, 3.921], [1.96, 2.772, 3.921], [-1.96, 2.772, 3.921], [-3.921, 4.158, 3.921], [-3.921, 9.703, 3.921], [0.0, 4.158, 3.921], [-3.932, 5.565, 5.843], [-7.849, 5.518, 5.898], [0.007, 5.572, 5.867], [-1.964, 6.941, 5.904], [-5.901, 6.918, 5.876], [1.977, 6.946, 5.918], [-3.915, 4.162, 7.772], [0.018, 4.183, 7.801], [-3.963, 9.654, 7.869], [-5.926, 8.266, 7.857], [-1.946, 2.798, 7.91], [-1.947, 8.278, 7.939], [-3.793, 5.617, 9.646], [3.743, 5.57, 9.781], [0.17, 5.524, 9.798], [-6.012, 6.99, 9.885], [-1.83, 6.938, 10.0], [-1.998, 1.62, 10.029], [-1.825, 9.65, 10.95], [0.973, 3.807, 11.366], [-1.951, 4.208, 11.609], [-4.508, 9.815, 11.808], [-4.136, 7.012, 12.123], [-0.021, 1.388, 12.538], [0.04, 6.892, 12.728], [-4.203, 4.211, 13.496], [1.721, 3.43, 13.947], [-2.367, 5.941, 14.144], [-3.041, 9.516, 14.425], [-1.888, 2.885, 14.575], [2.2, 5.899, 14.723], [-4.826, 6.771, 15.053], [-0.222, 5.002, 15.189], [0.285, 1.44, 16.425], [-3.78, 4.263, 16.497], [-1.875, 6.948, 16.904], [2.201, 4.1, 17.006], [1.245, 7.015, 17.426], [-2.651, 9.844, 17.614], [-0.917, 3.964, 17.673], [-4.816, 6.806, 17.814], [-1.837, 2.716, 20.281], [-2.818, 5.407, 19.334], [-5.659, 5.553, 20.372], [1.039, 2.627, 19.41], [0.211, 5.525, 20.021], [-0.734, 8.416, 19.295], [-3.741, 8.331, 20.138], [3.259, 5.7, 19.301], [1.008, 2.845, 22.655], [0.348, 5.729, 23.351], [-2.613, 5.461, 22.437], [-3.849, 8.148, 23.371], [3.246, 5.486, 22.476], [2.023, 8.185, 23.563], [-0.859, 8.445, 22.55], [-1.677, 11.289, 23.547]]}, "structure_relaxed_in_r2scan": {"lattice_angstrom": [[3.921, 5.545, 0.0], [-7.841, 5.545, 0.0], [4.923, 1.974, 42.362]], "species": ["Ag", "Ag", "Ag", "Ag", "Y", "Y", "Y", "Y", "Ag", "Ag", "Ag", "Si", "Si", "Ge", "Ag", "Ge", "Y", "Y", "Y", "Y", "Y", "Ge", "Si", "Ge", "Si", "Ge", "Si", "Ge", "Ge", "Si", "Si", "Si", "Ge", "Ge", "Si", "Si", "Si", "Ge", "Ge", "Ge", "Si", "Si", "Si", "Ge", "Ge", "Ge", "Si", "Si", "Si", "Ge", "Ge", "Ge", "Si", "Si", "Si", "Ge", "Ge", "Ge", "Si", "Si", "Si", "Ge", "Ge", "Ge", "Si", "Si", "Si", "Ge", "Ge", "Ge", "Si", "Si", "Si", "Ge", "Ge", "Ge", "Ge", "Ge", "Ge", "Si", "Si", "Si", "Si", "Si", "Si", "Ge", "Ge", "Ge", "Y", "Ge", "Y", "Si", "Y", "Y", "Y", "Ge", "Ag", "Si", "Y", "Ag", "Si", "Ag", "Ag", "Y", "Y", "Y", "Y", "Ag", "Ag", "Ag", "Ag", "Y", "Ag", "Y", "Ag", "Y", "Ag", "Y", "Ag", "Y", "Ag", "Y", "Ag", "Y", "Ag", "Y", "Ag"], "cartesian_positions_angstrom": [[-2.79, 10.358, -17.531], [-2.643, 2.356, -17.379], [-4.554, 8.043, -17.243], [-1.015, 4.731, -17.146], [0.393, 1.978, -16.485], [-1.552, 7.646, -16.352], [-3.947, 5.161, -16.008], [1.734, 5.207, -15.957], [-3.142, 10.073, -14.931], [-2.259, 2.864, -14.69], [-5.031, 7.916, -14.483], [-1.01, 5.071, -14.501], [-0.59, 1.099, -13.94], [-2.703, 6.753, -13.723], [-0.975, 8.88, -13.726], [2.738, 4.6, -12.936], [0.546, 6.668, -12.51], [-6.101, 5.667, -12.347], [0.419, 3.192, -12.343], [-2.403, 4.579, -11.791], [-3.711, 8.23, -11.369], [-0.933, 8.936, -11.073], [-3.938, 11.027, -9.918], [-1.874, 1.508, -10.01], [0.102, 5.303, -9.968], [-6.081, 7.158, -9.848], [-4.217, 5.534, -9.846], [-1.749, 6.856, -9.764], [-3.89, 9.713, -7.879], [-1.967, 2.763, -7.934], [-1.938, 8.276, -7.82], [-5.872, 8.342, -7.797], [0.006, 4.156, -7.841], [-3.924, 4.199, -7.84], [-3.918, 5.549, -5.861], [-7.842, 5.541, -5.89], [0.008, 5.551, -5.885], [-1.955, 6.921, -5.852], [-5.879, 6.922, -5.868], [1.962, 6.956, -5.919], [-1.96, 8.317, -3.921], [-5.881, 8.317, -3.921], [-1.96, 2.772, -3.921], [-3.921, 4.158, -3.921], [-3.921, 9.703, -3.921], [0.0, 4.158, -3.921], [-3.921, 5.545, -1.96], [0.0, 0.0, -1.96], [0.0, 5.545, -1.96], [-1.96, 6.931, -1.96], [-5.881, 6.931, -1.96], [1.96, 6.931, -1.96], [-1.96, 8.317, 0.0], [-5.881, 8.317, 0.0], [-1.96, 2.772, 0.0], [-3.921, 4.158, 0.0], [-3.921, 9.703, 0.0], [0.0, 4.158, 0.0], [-3.921, 5.545, 1.96], [-7.841, 5.545, 1.96], [0.0, 5.545, 1.96], [-1.96, 6.931, 1.96], [-5.881, 6.931, 1.96], [1.96, 6.931, 1.96], [-1.96, 8.317, 3.921], [1.96, 2.772, 3.921], [-1.96, 2.772, 3.921], [-3.921, 4.158, 3.921], [-3.921, 9.703, 3.921], [0.0, 4.158, 3.921], [-3.932, 5.565, 5.847], [-7.85, 5.514, 5.895], [0.009, 5.56, 5.863], [-1.96, 6.94, 5.898], [-5.903, 6.924, 5.895], [1.975, 6.942, 5.912], [-3.905, 4.162, 7.771], [0.02, 4.184, 7.81], [-3.965, 9.651, 7.863], [-5.929, 8.251, 7.898], [-1.942, 2.792, 7.898], [-1.94, 8.297, 7.904], [-3.81, 5.632, 9.633], [3.731, 5.522, 9.786], [0.155, 5.538, 9.787], [-5.996, 6.979, 9.946], [-1.848, 6.973, 9.962], [-1.996, 1.598, 10.01], [-1.842, 9.665, 10.962], [0.968, 3.842, 11.304], [-1.974, 4.186, 11.549], [-4.538, 9.789, 11.82], [-4.066, 6.982, 12.147], [0.007, 1.397, 12.471], [-0.033, 6.884, 12.683], [-4.205, 4.158, 13.496], [1.705, 3.454, 13.932], [-2.37, 5.878, 14.148], [-3.05, 9.597, 14.412], [-1.878, 2.894, 14.505], [2.146, 5.938, 14.717], [-4.894, 6.742, 15.036], [-0.218, 5.001, 15.188], [0.24, 1.478, 16.45], [-3.731, 4.255, 16.508], [-1.881, 7.001, 16.853], [2.239, 4.092, 16.982], [1.213, 6.995, 17.435], [-2.629, 9.856, 17.577], [-0.881, 4.013, 17.701], [-4.831, 6.793, 17.802], [-1.838, 2.72, 20.225], [-2.786, 5.451, 19.323], [-5.634, 5.568, 20.348], [1.062, 2.645, 19.415], [0.246, 5.511, 20.031], [-0.725, 8.409, 19.268], [-3.711, 8.349, 20.074], [3.266, 5.693, 19.287], [0.996, 2.846, 22.665], [0.365, 5.733, 23.323], [-2.574, 5.449, 22.426], [-3.852, 8.132, 23.339], [3.293, 5.443, 22.486], [2.024, 8.169, 23.535], [-0.878, 8.462, 22.539], [-1.651, 11.292, 23.518]]}}, {"contact_face": "(210)", "contact_strains_percent": [2.0, -3.2], "area_angstrom2": 87.0, "formula": "Ag21Ge54Si53Y27", "electron_barrier_eV": 0.5, "hole_barrier_eV": 0.54, "interface_energy_J_per_m2": -0.52, "rough_electron_barriers_at_the_semiconductors_upper_and_lower_faces_from_the_field_in_its_middle_eV": [0.39, 0.6], "k_mesh": [4, 2, 1], "largest_force_eV_per_angstrom": 0.078, "relaxation_settled": true, "thickest_mixed_layer_angstrom": 3.2, "contact_atoms": 48, "contact_atoms_over_3.6_angstrom_from_the_semiconductors": 15, "structure_from_the_learned_potential": {"lattice_angstrom": [[7.841, 0.0, 0.0], [0.0, 11.089, 0.0], [0.588, 3.587, 39.248]], "species": ["Y", "Y", "Y", "Ag", "Ag", "Ag", "Ag", "Y", "Y", "Ag", "Si", "Ge", "Ge", "Si", "Si", "Ge", "Y", "Y", "Y", "Si", "Ag", "Y", "Y", "Ge", "Ge", "Si", "Si", "Ge", "Si", "Ge", "Si", "Si", "Si", "Ge", "Ge", "Ge", "Ge", "Si", "Si", "Si", "Si", "Si", "Ge", "Ge", "Ge", "Ge", "Si", "Si", "Si", "Si", "Ge", "Ge", "Ge", "Ge", "Si", "Si", "Si", "Si", "Ge", "Ge", "Ge", "Ge", "Si", "Si", "Si", "Si", "Ge", "Ge", "Ge", "Ge", "Si", "Si", "Si", "Si", "Ge", "Ge", "Ge", "Ge", "Si", "Si", "Si", "Si", "Ge", "Ge", "Ge", "Ge", "Si", "Si", "Si", "Si", "Ge", "Ge", "Ge", "Ge", "Si", "Ge", "Ge", "Ge", "Ge", "Si", "Si", "Si", "Ge", "Si", "Si", "Ge", "Si", "Ge", "Ge", "Si", "Si", "Si", "Si", "Ge", "Ge", "Ge", "Si", "Y", "Y", "Y", "Ge", "Y", "Ag", "Si", "Y", "Si", "Ge", "Ag", "Ge", "Ge", "Ag", "Y", "Y", "Y", "Ag", "Ag", "Ag", "Y", "Y", "Y", "Ag", "Ag", "Ag", "Y", "Y", "Y", "Ag", "Ag", "Ag", "Y", "Y", "Y", "Ag", "Ag", "Ag"], "cartesian_positions_angstrom": [[5.701, 1.086, -15.684], [6.222, 5.044, -16.0], [6.222, 8.637, -15.948], [0.474, 10.786, -15.97], [0.403, 2.881, -15.613], [0.983, 6.768, -15.373], [2.662, 1.273, -15.189], [3.257, 4.11, -14.263], [2.456, 9.332, -14.313], [4.609, 7.013, -14.016], [5.904, 3.052, -13.801], [7.235, 10.472, -13.554], [0.532, 4.83, -13.455], [5.123, 9.384, -13.207], [5.976, 5.268, -12.961], [2.251, 6.656, -12.95], [0.429, 1.968, -12.461], [4.089, 0.936, -12.297], [7.474, 7.704, -12.116], [1.203, 10.314, -11.847], [5.687, 3.475, -11.248], [3.531, 8.397, -10.909], [2.637, 4.636, -10.684], [5.985, 1.364, -9.823], [2.114, 1.615, -9.843], [0.233, 11.147, -9.848], [3.935, 11.078, -9.674], [5.365, 6.334, -9.757], [7.528, 5.195, -9.909], [1.313, 7.022, -9.822], [5.811, 8.159, -8.008], [5.936, 2.728, -7.818], [2.119, 2.908, -7.828], [4.122, 4.326, -7.975], [7.768, 9.686, -7.901], [3.878, 9.608, -7.787], [0.051, 4.13, -7.778], [1.838, 8.262, -7.847], [-0.024, -0.007, -5.92], [-0.002, 5.561, -5.865], [3.898, -0.016, -5.874], [3.964, 5.541, -5.907], [5.893, 6.965, -5.896], [5.862, 1.367, -5.862], [1.978, 6.907, -5.869], [1.965, 1.405, -5.917], [1.96, 2.772, -3.921], [1.96, 8.317, -3.921], [5.881, 2.772, -3.921], [5.881, 8.317, -3.921], [0.0, 9.703, -3.921], [0.0, 4.158, -3.921], [3.921, 9.703, -3.921], [3.921, 4.158, -3.921], [3.921, 5.545, -1.96], [3.921, 0.0, -1.96], [0.0, 5.545, -1.96], [0.0, 0.0, -1.96], [1.96, 1.386, -1.96], [1.96, 6.931, -1.96], [5.881, 1.386, -1.96], [5.881, 6.931, -1.96], [5.881, 8.317, 0.0], [5.881, 2.772, 0.0], [1.96, 8.317, 0.0], [1.96, 2.772, 0.0], [3.921, 4.158, 0.0], [3.921, 9.703, 0.0], [0.0, 4.158, 0.0], [0.0, 9.703, 0.0], [0.0, 0.0, 1.96], [0.0, 5.545, 1.96], [3.921, 0.0, 1.96], [3.921, 5.545, 1.96], [5.881, 6.931, 1.96], [5.881, 1.386, 1.96], [1.96, 6.931, 1.96], [1.96, 1.386, 1.96], [1.96, 2.772, 3.921], [1.96, 8.317, 3.921], [5.881, 2.772, 3.921], [5.881, 8.317, 3.921], [0.0, 9.703, 3.921], [0.0, 4.158, 3.921], [3.921, 9.703, 3.921], [3.921, 4.158, 3.921], [3.934, 5.535, 5.908], [3.916, 0.005, 5.88], [-0.005, 5.54, 5.893], [-0.02, -0.008, 5.886], [1.946, 1.376, 5.887], [1.97, 6.908, 5.848], [5.872, 1.395, 5.899], [5.884, 6.938, 5.889], [1.968, 8.32, 7.763], [0.009, 9.694, 7.851], [7.826, 4.152, 7.862], [3.915, 4.141, 7.879], [3.924, 9.721, 7.848], [1.95, 2.773, 7.85], [5.882, 2.767, 7.886], [5.855, 8.297, 7.876], [1.885, 6.89, 9.657], [3.957, 0.08, 9.784], [0.121, 0.044, 9.795], [5.746, 6.845, 9.83], [7.762, 5.513, 9.848], [5.971, 1.395, 9.866], [2.07, 1.532, 9.896], [3.67, 5.301, 9.991], [2.534, 3.588, 11.454], [5.938, 8.421, 11.656], [2.015, 8.198, 11.63], [3.848, 9.743, 11.707], [0.204, 9.819, 11.791], [0.132, 4.282, 11.927], [6.272, 2.306, 12.077], [4.059, 6.479, 12.878], [1.328, 1.367, 13.162], [7.861, 7.195, 13.411], [4.001, 3.067, 13.389], [5.994, 10.611, 13.726], [1.699, 4.763, 14.079], [3.168, 10.271, 14.058], [6.583, 3.729, 14.525], [5.772, 6.382, 15.221], [6.911, 8.577, 15.802], [1.292, 10.226, 15.86], [7.084, 1.116, 15.806], [1.264, 2.757, 15.828], [1.4, 6.856, 16.016], [3.817, 1.211, 16.037], [3.651, 4.822, 16.328], [3.917, 8.519, 16.243], [5.938, 10.43, 17.6], [5.814, 2.936, 17.626], [5.896, 6.674, 17.78], [0.418, 4.792, 17.949], [0.611, 1.166, 18.331], [0.584, 8.524, 18.41], [2.996, 10.427, 18.518], [3.001, 2.992, 18.888], [2.959, 6.67, 18.735], [5.149, 1.068, 19.941], [5.229, 4.793, 19.93], [5.108, 8.625, 19.925], [7.488, 10.372, 20.684], [7.478, 2.969, 20.744], [7.418, 6.74, 20.842], [2.034, 1.047, 21.404], [2.014, 4.935, 21.138], [2.094, 8.529, 21.532], [4.334, 10.41, 22.504], [4.248, 2.884, 22.174], [4.47, 6.745, 22.12]]}, "structure_relaxed_in_r2scan": {"lattice_angstrom": [[7.841, 0.0, 0.0], [0.0, 11.089, 0.0], [0.607, 3.585, 39.261]], "species": ["Y", "Y", "Y", "Ag", "Ag", "Ag", "Ag", "Y", "Y", "Ag", "Si", "Ge", "Ge", "Si", "Si", "Ge", "Y", "Y", "Y", "Si", "Ag", "Y", "Y", "Ge", "Ge", "Si", "Si", "Ge", "Si", "Ge", "Si", "Si", "Si", "Ge", "Ge", "Ge", "Ge", "Si", "Si", "Si", "Si", "Si", "Ge", "Ge", "Ge", "Ge", "Si", "Si", "Si", "Si", "Ge", "Ge", "Ge", "Ge", "Si", "Si", "Si", "Si", "Ge", "Ge", "Ge", "Ge", "Si", "Si", "Si", "Si", "Ge", "Ge", "Ge", "Ge", "Si", "Si", "Si", "Si", "Ge", "Ge", "Ge", "Ge", "Si", "Si", "Si", "Si", "Ge", "Ge", "Ge", "Ge", "Si", "Si", "Si", "Si", "Ge", "Ge", "Ge", "Ge", "Si", "Ge", "Ge", "Ge", "Ge", "Si", "Si", "Si", "Ge", "Si", "Si", "Ge", "Si", "Ge", "Ge", "Si", "Si", "Si", "Si", "Ge", "Ge", "Ge", "Si", "Y", "Y", "Y", "Ge", "Y", "Ag", "Si", "Y", "Si", "Ge", "Ag", "Ge", "Ge", "Ag", "Y", "Y", "Y", "Ag", "Ag", "Ag", "Y", "Y", "Y", "Ag", "Ag", "Ag", "Y", "Y", "Y", "Ag", "Ag", "Ag", "Y", "Y", "Y", "Ag", "Ag", "Ag"], "cartesian_positions_angstrom": [[5.703, 1.041, -15.709], [6.236, 5.016, -16.025], [6.23, 8.617, -15.943], [0.478, 10.749, -15.978], [0.416, 2.844, -15.62], [1.004, 6.768, -15.393], [2.658, 1.243, -15.142], [3.299, 4.108, -14.3], [2.484, 9.329, -14.318], [4.663, 6.996, -13.971], [5.945, 3.024, -13.844], [7.233, 10.451, -13.569], [0.589, 4.799, -13.466], [5.146, 9.326, -13.133], [6.028, 5.226, -13.002], [2.282, 6.643, -12.998], [0.414, 1.914, -12.461], [4.102, 0.871, -12.326], [7.494, 7.657, -12.14], [1.194, 10.27, -11.856], [5.656, 3.458, -11.283], [3.45, 8.416, -10.919], [2.618, 4.624, -10.694], [5.953, 1.369, -9.831], [2.104, 1.637, -9.869], [0.233, 11.164, -9.848], [3.912, 11.088, -9.692], [5.22, 6.274, -9.631], [7.446, 5.225, -9.908], [1.269, 6.995, -9.813], [5.78, 8.169, -7.978], [5.96, 2.712, -7.825], [2.11, 2.922, -7.857], [4.155, 4.323, -7.921], [7.747, 9.689, -7.912], [3.853, 9.627, -7.801], [0.04, 4.148, -7.795], [1.82, 8.259, -7.845], [-0.026, -0.0, -5.923], [-0.002, 5.558, -5.868], [3.894, -0.017, -5.874], [3.963, 5.561, -5.878], [5.893, 6.966, -5.88], [5.858, 1.367, -5.864], [1.972, 6.915, -5.869], [1.971, 1.418, -5.924], [1.96, 2.772, -3.921], [1.96, 8.317, -3.921], [5.881, 2.772, -3.921], [5.881, 8.317, -3.921], [0.0, 9.703, -3.921], [0.0, 4.158, -3.921], [3.921, 9.703, -3.921], [3.921, 4.158, -3.921], [3.921, 5.545, -1.96], [3.921, 0.0, -1.96], [0.0, 5.545, -1.96], [0.0, 0.0, -1.96], [1.96, 1.386, -1.96], [1.96, 6.931, -1.96], [5.881, 1.386, -1.96], [5.881, 6.931, -1.96], [5.881, 8.317, 0.0], [5.881, 2.772, 0.0], [1.96, 8.317, 0.0], [1.96, 2.772, 0.0], [3.921, 4.158, 0.0], [3.921, 9.703, 0.0], [0.0, 4.158, 0.0], [0.0, 9.703, 0.0], [0.0, 0.0, 1.96], [0.0, 5.545, 1.96], [3.921, 0.0, 1.96], [3.921, 5.545, 1.96], [5.881, 6.931, 1.96], [5.881, 1.386, 1.96], [1.96, 6.931, 1.96], [1.96, 1.386, 1.96], [1.96, 2.772, 3.921], [1.96, 8.317, 3.921], [5.881, 2.772, 3.921], [5.881, 8.317, 3.921], [0.0, 9.703, 3.921], [0.0, 4.158, 3.921], [3.921, 9.703, 3.921], [3.921, 4.158, 3.921], [3.929, 5.543, 5.893], [3.918, -0.003, 5.885], [-0.004, 5.543, 5.891], [-0.021, -0.013, 5.882], [1.946, 1.374, 5.888], [1.966, 6.918, 5.851], [5.871, 1.391, 5.895], [5.881, 6.937, 5.883], [1.966, 8.314, 7.776], [0.003, 9.686, 7.84], [7.826, 4.158, 7.86], [3.912, 4.144, 7.858], [3.919, 9.719, 7.86], [1.952, 2.772, 7.844], [5.88, 2.77, 7.871], [5.847, 8.288, 7.865], [1.875, 6.906, 9.687], [3.96, 0.077, 9.794], [0.098, 0.046, 9.762], [5.751, 6.837, 9.836], [7.773, 5.506, 9.855], [5.962, 1.414, 9.859], [2.062, 1.532, 9.9], [3.677, 5.334, 9.952], [2.594, 3.556, 11.453], [5.908, 8.406, 11.661], [1.994, 8.257, 11.629], [3.842, 9.755, 11.732], [0.148, 9.837, 11.763], [0.173, 4.263, 11.926], [6.326, 2.33, 12.063], [3.976, 6.54, 12.91], [1.304, 1.311, 13.253], [7.855, 7.213, 13.382], [3.984, 3.098, 13.431], [5.981, 10.654, 13.717], [1.674, 4.784, 14.097], [3.171, 10.224, 14.087], [6.56, 3.734, 14.526], [5.79, 6.372, 15.219], [6.911, 8.568, 15.794], [1.286, 10.212, 15.877], [7.127, 1.103, 15.769], [1.265, 2.79, 15.843], [1.422, 6.899, 16.017], [3.816, 1.192, 16.072], [3.67, 4.822, 16.325], [3.934, 8.529, 16.272], [5.991, 10.428, 17.622], [5.85, 2.909, 17.632], [5.939, 6.709, 17.783], [0.441, 4.821, 17.976], [0.617, 1.157, 18.328], [0.625, 8.529, 18.442], [3.027, 10.446, 18.515], [3.027, 2.985, 18.87], [2.989, 6.653, 18.709], [5.159, 1.071, 19.969], [5.232, 4.795, 19.899], [5.109, 8.625, 19.947], [7.471, 10.375, 20.68], [7.443, 2.974, 20.777], [7.435, 6.72, 20.794], [2.021, 1.05, 21.388], [2.029, 4.911, 21.156], [2.091, 8.52, 21.554], [4.353, 10.399, 22.558], [4.258, 2.9, 22.154], [4.476, 6.716, 22.121]]}}], "notes_on_the_results": {"notes": ["in all of its cells the two crystals have mixed, so the interface isn't abrupt: the barrier there is that of the mixed layer found, and not of the contact's own crystal and face, and the interface energy includes the heat of that reaction, as far as this thin cell and short search let it go", "the search could add or remove atoms at the chemical potentials given, as if from a reservoir, and the interface energy includes what that gained; had the two crystals been their only source, with pure elements left over, the same cells would give −0.67 J/m², or less if those elements reacted in turn", "in cell 1 the thin contact has sheared, changed its structure or lost its order, as most atoms in its middle have left its crystal's sites, and the interface energy includes what that gained"]}, "run_times": ["structure search with the learned potential PET-MAD, 2 runs (129 to 155 atoms): 425 to 656 s each on 16 vCPUs (AMD EPYC, Intel Xeon).", "r²SCAN relaxation in our DFT code (155 atoms): 174 s on 16 vCPUs (AMD EPYC).", "r²SCAN single point in our DFT code (155 atoms): 501 s on 16 vCPUs (AMD EPYC).", "structure search with the learned potential PET-MAD (127 atoms): 634 s on 16 vCPUs (Intel Xeon).", "r²SCAN relaxation of a contact's cell in our DFT code (127 atoms): 431 s on 16 vCPUs (Intel Xeon).", "r²SCAN single point of a contact's cell in our DFT code (127 atoms): 85 s on 32 vCPUs (AMD EPYC).", "r²SCAN single point of the bulk semiconductor in our DFT code (2 atoms): 9 s on 16 vCPUs (Intel Xeon).", "r²SCAN single points of the bulk references in our DFT code, 3 runs (1 to 2 atoms): 3 to 10 s each on 8 vCPUs (AMD EPYC, Intel Xeon).", "r²SCAN single points of the bulk references in our DFT code, 3 runs (2 atoms): 3 to 5 s each on 16 vCPUs (AMD EPYC)."]}